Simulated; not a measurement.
{"formula": "LiSnO(AsO4)", "space_group": "C2/c", "property": "spin–orbit splittings at the band edges", "method": {"name": "r²SCAN with spin–orbit coupling", "program": "dft", "known_error": "In our tests on 11 semiconductors with no atom heavier than tellurium, r²SCAN's split-off energies were typically 5% under the measured ones (in Carrier and Wei, arXiv:cond-mat/0403409), while its gaps are usually too narrow, and its spin splittings have had only one test against measurement (Sakano et al., arXiv:1205.3005)."}, "notes": ["The bands, and so the gap, were made self-consistent with spin–orbit coupling, with no atom moved.", "The crystal has an inversion, which with time reversal keeps every level twofold, so no band's spins are split.", "Coordinates of k are in the reciprocal axes of the conventional cell.", "The remaining notes are on the crystal's structure and ground state.", "The gap in r²SCAN is typically 20 to 30% too narrow, by our tests."], "values": {"r²SCAN_gap_without_the_coupling_eV": 2.95, "r²SCAN_gap_with_the_coupling_eV": 2.96, "valence_top_at": "zone-boundary point k = (0.5, 0.5, 0)", "conduction_bottom_at": "Γ", "valence_spin_splitting_meV": 0, "valence_spin_splitting_coefficient_α_eV_Å": 0, "conduction_spin_splitting_meV": 0, "conduction_spin_splitting_coefficient_α_eV_Å": 0}, "structure": {"cell": {"a": 7.62, "b": 8.255, "c": 7.337, "beta": 118.51}, "sites": [["Li", "4e", 0, 0.3098, 0.25], ["Sn", "4a", 0, 0, 0], ["As", "4e", 0, 0.6367, 0.25], ["O", "4e", 0, 0.0834, 0.25], ["O", "8f", 0.0039, 0.2496, 0.5612], ["O", "8f", 0.1879, 0.5002, 0.8483]], "relaxed_in": "r²SCAN", "starting_structure": "a calculated one from the Alexandria database"}, "ground_state": {"method": "r²SCAN", "program": "dft", "energy_above_hull_meV_per_atom": 13, "magnetic_order": "none"}, "notes_on_the_results": {"notes": ["Without the coupling, neither edge is a threefold level that lies clear of the other bands, so no split-off energy is given."]}, "run_times": {"this_property": ["r²SCAN+SOC single point with band energies (16 atoms, 45 k-points, with a search for the band edges over many further k-points): 15 s on 16 vCPUs (Intel Xeon)."]}}